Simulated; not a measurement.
{"formula": "Ta3SeBr7", "space_group": "P3m1", "property": "effective masses", "method": {"name": "r²SCAN+rVV10 without spin–orbit coupling or phonons, as the bare bands' conductivity masses, averaged over each edge's carriers at 300 K", "program": "The DFT code and BoltzTraP2 26.3.1", "known_error": "We have no test on bands as narrow as its holes', whose masses depend strongly on the functional, and whose real carriers often hop as small polarons, while in our tests the electrons' masses of 12 semiconductors were 8% off HSE06's."}, "notes": ["A carrier's mass is the harmonic mean over directions.", "The distance to the next band is the least at one k-point, among the states within 0.1 eV of the edge."], "caution": "The crystal's structure or ground state is in some doubt; see the notes after the results.", "values": {"electron_mass_mₑ": 2.7, "electron_masses_by_direction_mₑ": {"in the ab plane": 7.5, "along c": 1.2}, "electron_density_of_states_mass_mₑ": 5.8, "effective_density_of_conduction_states_at_300_K_per_cm3": 3.5e+20, "conduction_bottom_at": "M", "distance_to_the_next_conduction_band_eV": 0.94, "hole_mass_mₑ": 6.5, "hole_masses_by_direction_mₑ": {"in the ab plane": 6.5, "along c": 6.6}, "hole_density_of_states_mass_mₑ": 9.4, "effective_density_of_valence_states_at_300_K_per_cm3": 7.3e+20, "valence_top_at": "M", "distance_to_the_next_valence_band_eV": 0.0}, "structure": {"cell": {"a": 7.101, "c": 6.464}, "sites": [["Ta", "3d", 0.1345, 0.8655, 0], ["Se", "1a", 0, 0, 0.2935], ["Br", "1b", "1/3", "2/3", 0.7823], ["Br", "3d", 0.5013, 0.4987, 0.2195], ["Br", "3d", 0.8307, 0.1693, 0.7383]], "relaxed_in": "r²SCAN+rVV10", "starting_structure": "a calculated one, made by putting other elements into a structure from the Materials Project or the Crystallography Open Database and relaxing it with the learned potential PET-OMat"}, "ground_state": {"method": "r²SCAN+rVV10", "program": "dft", "energy_above_hull_meV_per_atom": 0, "magnetic_order": "none"}, "notes_on_the_results": {"notes": ["The remaining notes are on the crystal's structure and ground state.", "At its size, the gap in r²SCAN+rVV10 is typically 20 to 40% too narrow, by our tests, and can be under half the real one."]}, "run_times": {"this_property": ["r²SCAN+rVV10 single point with band energies (11 atoms, 5×5×5 k-mesh, bands at 27 k-points): 20 s on 4 vCPUs (AMD EPYC).", "r²SCAN+rVV10 single point with band energies, 4 runs (11 atoms, 5×5×5 k-mesh): from 12 s (bands at 245 k-points) to 24 s (bands at 320 k-points) on 16 vCPUs (AMD EPYC), summing to 65 s.", "BoltzTraP2, band interpolation and Boltzmann transport (11 atoms, 3 bands, 399 irreducible k-points): 4 s on 4 vCPUs (Intel Xeon).", "Together these used 19 vCPU-minutes."]}}